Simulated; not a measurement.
{"material": "amorphous SiO₂/largely crystalline HfO₂ with an oxide layer of Po", "family": "dipole layers between amorphous silica and largely crystalline hafnia", "design": {"dopant": "Po", "codopant": null, "share": 50}, "added_cations_1e14_per_cm2": {"Po": 7.26}, "method": "Learned potentials made this structure. NEP89 quenched the two films, and PET-MAD relaxed them, and then, with every mass set to 25 u, melted the middle of the stack at 5000 K, held it at 3200 K for 4.5 ps, cooled it to 1400 K in 9 ps and then to 100 K, and relaxed it. r²SCAN at 500 eV (PAW, Γ point, dipole correction) then relaxed it for up to 12 steps, towards 0.12 eV/Å. Atoms tagged 0 stayed where the potentials put them, and those tagged 2 moved as one body. The undoped stacks' and crystalline oxides' values were calculated beforehand in the DFT code, with the same PAW files. A threshold shift is the vacuum step of a blank, which is the same stack with a layer of HfO₂, less this stack's.", "check_against_measurements": "This method missed its check: for six elements, differences between mean shifts were 0.32 V off, where 0.25 was allowed and predicting no change gives 0.44. That supports a large change's direction, and not its size. The other quantities are unchecked. No measured shift was compared for Po.", "limits": "There is no silicon channel, gate metal or fixed charge, and the layer was put at the interface by hand. The potentials have no explicit long-range electrostatics. PET-MAD's energies favour large dipoles more than r²SCAN's do, so it probably exaggerates differences between layers. The slab's free faces can set its gap. The melt's height is fixed by an assumed volume for each oxide, which the added thickness mostly repeats.", "note": "This is one small glass. Its step scatters from glass to glass by 0.6 to 1.2 V, depending on the layer, so only the mean of many is a prediction. A state's shares are as the DFT code divides it among the atoms, and another division would give other shares.", "zero_of_the_shifts": "The blank only adds HfO₂ to HfO₂, which should shift nothing, yet its vacuum step lies 0.26 ± 0.05 V from that of the stack with no layer, for an unknown cause. So the zero of these shifts is unsure by about that much, and those from the blank were mostly more negative than the measured ones.", "threshold_shift_of_all_cells_V": {"mean": -0.785, "standard_error": 0.059, "cells": 126, "mean_from_the_stack_with_no_layer": -0.517}, "r2SCAN": {"vacuum_step_hafnia_less_silica_eV": -0.044, "slab_gap_eV": 3.094, "highest_filled_state_shares": {"O": 0.89, "Si": 0.0, "Hf": 0.04, "Po": 0.06}, "lowest_empty_state_shares": {"O": 0.48, "Si": 0.02, "Hf": 0.03, "Po": 0.47}, "threshold_shift_V": -1.616, "largest_force_left_eV_per_angstrom": 0.283, "dopants": {"Po": {"effective_coordination_number": 3.51, "oxygen_bond_angstrom": 2.052, "share_of_its_oxygens_on_Si": 0.14, "share_of_its_oxygens_on_Hf": 0.79}}, "Si_O_Si_bridges": 45, "oxygens_on_one_Si": 6, "O_O_bonds": 0}, "structure_from_the_learned_potentials": {"cell_angstrom": [10.5, 10.5, 30.0], "elements": "O O O O O O Si O O O O Si O Si O O O O O O Si Si O O O Si O O Si Si O O Si O O O Si Si O O O Si O Si O Si O O O O O Si Si Si O O Si Si O Si O Si O Si O O O Si O O O Si O Hf Hf O O Hf O Hf Hf O O Hf O O Hf O O O O O Hf Hf Hf O O O O O O Hf O Hf O O O Hf O Hf O Hf Hf Hf O O Hf O O O O O O Hf O O O O O O O O Hf O O O Hf Hf O O Hf Hf O O O O Po O Po O O O O O Po O O O O O Po Po O Po Po O Po O", "tags": "011100101001001010101011100101000010110010110100011001110010010011011101122211221122222221111111222122221222111221111121211112221121122121222111111111111111111111111111", "positions_angstrom": [[5.513, 0.102, 5.72], [9.714, 0.64, 10.033], [9.674, 8.761, 11.051], [6.365, 7.272, 10.507], [1.048, 9.253, 6.484], [4.401, 6.578, 8.609], [4.344, 3.561, 9.859], [0.268, 1.223, 5.679], [6.057, 1.036, 12.734], [9.171, 1.807, 7.666], [7.974, 6.078, 5.551], [6.114, 1.525, 11.18], [6.774, 4.021, 6.53], [9.333, 6.546, 8.293], [8.307, 0.016, 12.251], [2.059, 8.61, 8.798], [6.352, 8.886, 12.812], [5.366, 3.629, 8.611], [9.31, 6.467, 9.906], [2.837, 3.448, 9.171], [5.153, 7.676, 9.523], [8.251, 4.642, 6.33], [4.367, 4.817, 10.917], [8.091, 6.958, 12.286], [4.239, 4.283, 13.648], [6.03, 10.327, 8.734], [4.247, 4.987, 6.567], [6.279, 0.179, 10.266], [10.263, 1.562, 8.818], [2.404, 8.138, 10.275], [8.074, 7.434, 7.738], [4.642, 2.486, 6.312], [9.298, 1.867, 6.045], [9.106, 3.44, 5.608], [0.3, 0.278, 12.501], [2.879, 0.58, 6.219], [7.052, 10.323, 13.255], [1.507, 5.894, 11.628], [4.71, 0.629, 8.194], [7.489, 8.835, 5.624], [2.781, 6.132, 12.621], [4.408, 0.924, 6.604], [1.875, 6.599, 10.233], [1.572, 1.273, 12.801], [7.22, 0.104, 7.681], [4.257, 5.335, 12.464], [5.75, 8.758, 8.497], [9.016, 5.047, 7.719], [2.831, 7.26, 6.663], [1.92, 1.925, 11.32], [1.8, 8.864, 11.549], [1.318, 0.357, 6.6], [1.547, 7.996, 7.39], [1.628, 3.143, 10.298], [3.632, 2.984, 17.966], [1.302, 4.351, 11.318], [7.268, 7.373, 6.305], [4.265, 6.544, 6.987], [7.51, 10.395, 14.772], [5.257, 3.793, 6.998], [1.049, 0.831, 8.137], [6.517, 7.435, 12.12], [5.643, 7.14, 6.344], [7.098, 10.354, 6.069], [7.405, 2.423, 10.763], [4.019, 8.267, 10.512], [0.276, 7.023, 7.673], [9.673, 10.346, 11.437], [9.634, 9.47, 16.201], [0.257, 2.959, 9.457], [8.124, 0.929, 5.407], [9.412, 7.22, 11.335], [9.371, 1.966, 20.262], [0.436, 1.868, 24.162], [0.436, 7.123, 24.16], [5.688, 3.021, 24.584], [0.454, 3.964, 18.871], [5.929, 3.657, 14.734], [9.19, 8.273, 24.585], [9.187, 9.708, 23.056], [9.138, 2.938, 18.457], [4.004, 8.493, 15.255], [2.181, 8.27, 24.586], [7.436, 7.124, 24.165], [7.435, 0.619, 22.576], [3.935, 0.619, 22.574], [2.186, 4.457, 23.063], [5.686, 8.272, 24.593], [9.186, 5.83, 24.534], [5.868, 10.073, 20.993], [4.013, 9.274, 19.167], [7.349, 3.125, 19.386], [7.568, 8.851, 19.994], [3.727, 3.405, 19.833], [7.232, 1.451, 20.518], [0.303, 6.511, 18.607], [7.439, 3.345, 22.769], [3.936, 5.87, 22.578], [0.439, 5.862, 22.581], [9.073, 9.874, 20.98], [0.438, 3.336, 22.771], [3.935, 7.121, 24.165], [5.683, 0.581, 24.53], [2.185, 9.706, 23.055], [2.833, 0.521, 16.661], [0.436, 8.586, 22.762], [2.189, 5.828, 24.535], [5.688, 4.461, 23.059], [7.777, 3.17, 15.185], [3.947, 0.273, 20.488], [0.521, 0.164, 18.787], [5.686, 9.709, 23.061], [9.19, 4.459, 23.062], [7.654, 10.131, 17.011], [5.477, 5.087, 16.028], [6.059, 7.476, 20.216], [0.217, 5.259, 17.085], [8.675, 1.472, 17.082], [2.184, 3.018, 24.592], [2.204, 4.384, 20.934], [3.936, 3.344, 22.774], [5.708, 10.062, 16.924], [4.682, 5.147, 19.813], [0.64, 5.439, 20.321], [7.378, 0.286, 19.005], [9.185, 0.578, 24.529], [3.937, 8.592, 22.776], [0.435, 0.612, 22.577], [2.221, 7.046, 20.191], [7.878, 8.502, 18.08], [7.435, 5.871, 22.581], [4.324, 7.159, 17.591], [0.62, 0.994, 20.501], [9.186, 3.02, 24.588], [5.684, 5.83, 24.533], [9.275, 4.68, 20.914], [7.436, 1.875, 24.158], [3.887, 9.403, 17.088], [7.435, 8.592, 22.774], [2.185, 0.576, 24.527], [3.935, 1.871, 24.159], [4.215, 7.06, 19.624], [2.081, 9.888, 20.97], [2.902, 0.398, 13.24], [8.826, 7.199, 20.273], [2.483, 1.785, 20.277], [7.682, 5.574, 19.832], [4.81, 2.198, 15.422], [3.772, 6.209, 15.878], [1.969, 8.486, 17.506], [10.293, 3.356, 16.409], [2.211, 5.127, 16.706], [5.344, 6.533, 12.77], [0.099, 6.499, 12.201], [2.932, 2.42, 16.131], [10.196, 6.524, 15.642], [8.676, 4.945, 18.034], [1.26, 2.184, 14.081], [9.442, 2.84, 12.945], [4.75, 2.28, 10.766], [3.116, 8.89, 13.312], [0.908, 8.552, 19.132], [5.142, 2.028, 20.404], [9.435, 2.038, 15.086], [8.322, 3.936, 11.783], [6.667, 4.144, 12.844], [9.972, 8.279, 14.693], [1.491, 8.517, 14.463]]}, "structure_after_r2SCAN": {"cell_angstrom": [10.5, 10.5, 30.0], "elements": "O O O O O O Si O O O O Si O Si O O O O O O Si Si O O O Si O O Si Si O O Si O O O Si Si O O O Si O Si O Si O O O O O Si Si Si O O Si Si O Si O Si O Si O O O Si O O O Si O Hf Hf O O Hf O Hf Hf O O Hf O O Hf O O O O O Hf Hf Hf O O O O O O Hf O Hf O O O Hf O Hf O Hf Hf Hf O O Hf O O O O O O Hf O O O O O O O O Hf O O O Hf Hf O O Hf Hf O O O O Po O Po O O O O O Po O O O O O Po Po O Po Po O Po O", "tags": "011100101001001010101011100101000010110010110100011001110010010011011101122211221122222221111111222122221222111221111121211112221121122121222111111111111111111111111111", "positions_angstrom": [[5.513, 0.102, 5.72], [9.745, 0.618, 10.016], [9.741, 8.738, 11.028], [6.388, 7.237, 10.48], [1.048, 9.253, 6.484], [4.401, 6.578, 8.609], [4.349, 3.558, 9.857], [0.268, 1.223, 5.679], [6.148, 1.054, 12.728], [9.171, 1.807, 7.666], [7.974, 6.078, 5.551], [6.146, 1.525, 11.161], [6.774, 4.021, 6.53], [9.333, 6.546, 8.293], [8.347, -0.003, 12.169], [2.059, 8.61, 8.798], [6.383, 8.896, 12.739], [5.366, 3.629, 8.611], [9.316, 6.452, 9.9], [2.837, 3.448, 9.171], [5.168, 7.667, 9.517], [8.251, 4.642, 6.33], [4.399, 4.84, 10.875], [8.127, 6.96, 12.265], [4.273, 4.258, 13.576], [6.03, 10.327, 8.734], [4.247, 4.987, 6.567], [6.26, 0.162, 10.269], [10.263, 1.562, 8.818], [2.419, 8.127, 10.273], [8.074, 7.434, 7.738], [4.642, 2.486, 6.312], [9.298, 1.867, 6.045], [9.106, 3.44, 5.608], [0.354, 0.245, 12.493], [2.879, 0.58, 6.219], [7.133, 10.303, 13.214], [1.552, 5.88, 11.61], [4.71, 0.629, 8.194], [7.489, 8.835, 5.624], [2.827, 6.139, 12.589], [4.408, 0.924, 6.604], [1.901, 6.58, 10.208], [1.642, 1.247, 12.779], [7.22, 0.104, 7.681], [4.294, 5.334, 12.428], [5.75, 8.758, 8.497], [9.016, 5.047, 7.719], [2.831, 7.26, 6.663], [1.952, 1.883, 11.278], [1.84, 8.826, 11.561], [1.318, 0.357, 6.6], [1.547, 7.996, 7.39], [1.64, 3.125, 10.297], [3.956, 3.03, 17.82], [1.35, 4.332, 11.324], [7.268, 7.373, 6.305], [4.265, 6.544, 6.987], [7.677, 10.308, 14.695], [5.257, 3.793, 6.998], [1.049, 0.831, 8.137], [6.556, 7.427, 12.09], [5.643, 7.14, 6.344], [7.098, 10.354, 6.069], [7.425, 2.403, 10.677], [4.039, 8.26, 10.502], [0.276, 7.023, 7.673], [9.736, 10.324, 11.415], [9.933, 9.516, 16.027], [0.254, 2.956, 9.47], [8.124, 0.929, 5.407], [9.451, 7.207, 11.324], [9.736, 1.797, 20.099], [0.858, 1.682, 24.005], [0.859, 6.937, 24.004], [6.111, 2.836, 24.427], [0.783, 3.823, 18.673], [5.973, 3.505, 14.595], [9.612, 8.087, 24.428], [9.61, 9.522, 22.9], [9.438, 2.859, 18.361], [4.259, 8.47, 15.094], [2.604, 8.085, 24.43], [7.858, 6.939, 24.008], [7.858, 0.433, 22.419], [4.358, 0.433, 22.417], [2.609, 4.272, 22.907], [6.109, 8.087, 24.436], [9.609, 5.645, 24.377], [6.271, 9.885, 20.831], [4.331, 9.047, 19.054], [7.684, 3.016, 19.337], [8.018, 8.709, 19.891], [4.096, 3.224, 19.734], [7.577, 1.327, 20.42], [0.673, 6.373, 18.496], [7.862, 3.159, 22.612], [4.359, 5.684, 22.422], [0.862, 5.676, 22.424], [9.6, 9.688, 20.813], [0.86, 3.15, 22.614], [4.358, 6.935, 24.008], [6.106, 0.395, 24.374], [2.608, 9.52, 22.898], [3.164, 0.409, 16.814], [0.859, 8.4, 22.605], [2.611, 5.643, 24.378], [6.11, 4.276, 22.902], [7.811, 3.007, 15.067], [4.322, 0.082, 20.349], [0.886, -0.069, 18.617], [6.108, 9.524, 22.904], [9.612, 4.274, 22.906], [7.982, 10.03, 16.954], [5.588, 4.931, 15.882], [6.504, 7.296, 20.062], [0.399, 5.197, 16.948], [8.935, 1.404, 16.974], [2.607, 2.832, 24.435], [2.579, 4.182, 20.772], [4.359, 3.158, 22.618], [6.038, 9.923, 16.877], [5.121, 4.945, 19.747], [1.026, 5.263, 20.177], [7.793, 0.15, 18.924], [9.608, 0.392, 24.372], [4.36, 8.407, 22.619], [0.858, 0.426, 22.42], [2.646, 6.808, 20.043], [8.289, 8.376, 17.965], [7.858, 5.686, 22.424], [4.668, 6.964, 17.505], [0.943, 0.763, 20.336], [9.609, 2.835, 24.432], [6.107, 5.645, 24.376], [9.681, 4.487, 20.771], [7.859, 1.689, 24.001], [4.223, 9.259, 16.99], [7.858, 8.407, 22.617], [2.607, 0.39, 24.37], [4.358, 1.685, 24.003], [4.632, 6.849, 19.549], [2.479, 9.688, 20.818], [2.969, 0.378, 13.223], [9.223, 7.037, 20.181], [2.851, 1.567, 20.058], [8.034, 5.449, 19.821], [4.766, 2.093, 15.24], [3.956, 6.11, 15.823], [2.331, 8.229, 17.256], [10.41, 3.344, 16.226], [2.388, 4.964, 16.443], [5.375, 6.54, 12.748], [0.129, 6.462, 12.177], [3.036, 2.282, 16.194], [10.336, 6.532, 15.561], [8.966, 4.868, 17.971], [1.326, 2.169, 14.034], [9.474, 2.806, 12.803], [4.775, 2.293, 10.781], [3.264, 8.885, 13.27], [1.385, 8.374, 18.969], [5.506, 1.831, 20.237], [9.536, 1.994, 14.984], [8.359, 3.896, 11.67], [6.741, 4.154, 12.746], [10.188, 8.25, 14.591], [1.693, 8.417, 14.419]]}, "run_times": ["melt and quench of 2 cells with the learned potential PET-MAD, 64 runs (168 atoms): 2,073 to 5,626 s each on 4 vCPUs (AMD EPYC, Intel Xeon).", "r²SCAN relaxation, 128 runs (168 atoms): 518 to 2,267 s each on 16 vCPUs (AMD EPYC, Intel Xeon).", "HSE06 single point, 4 runs (168 atoms): 678 to 897 s each on 16 vCPUs (AMD EPYC)."]}